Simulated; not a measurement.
{"formula": "ZnSn0.75Si0.25As2", "space_group": "I-42d", "property": "random alloy", "of": {"alloy": "ZnSn1-xSixAs2", "x": 0.25}, "method": {"name": "r²SCAN+rVV10 on a special quasirandom cell of 96 atoms, at 0 K and without the entropy of mixing; the gap is HSE06's without spin–orbit coupling, self-consistent on one k-point, plus what a dense mesh adds in the end members, and with degenerate band edges averaged", "program": "The DFT code, and icet 4.0 for the arrangement", "known_error": "In our tests on 14 alloys of tetrahedral semiconductors, the gap (with spin–orbit coupling, where that was calculated) was on average 0.2 eV narrower than the measured one (mostly at low temperature); outside the nitrides the bowing was on average 0.1 eV off, and usually too small; and six alloys' interaction parameters lay on average 0.03 eV from those fitted to phase diagrams, usually above."}, "notes": ["The distances are means over each shared site's 4 nearest atoms.", "The formation energy is relative to hcp Zn, diamond Si, grey Sn and grey As."], "values": {"band_gap_eV": 1.04, "band_gap_with_spin_orbit_eV": 0.96, "gap_type": "direct", "valence_top_at": "Γ", "conduction_bottom_at": "Γ", "bowing_at_this_x_eV": 0.36, "end_members_gaps_in_this_structure_eV": {"ZnSnAs2": 0.76, "ZnSiAs2": 1.75}, "mixing_energy_meV_per_atom": 8.5, "interaction_parameter_eV_per_shared_site": 0.182, "formation_energy_eV_per_atom": -0.245, "density_g_per_cm3": 5.39, "volume_Å3_per_atom": 23.99, "volume_above_vegards_law_percent": 0.0, "mean_nearest_neighbour_distances_Å": {"Sn–As": 2.6, "Si–As": 2.39}}, "structure": {"cell": {"a": 5.772, "c": 11.523}, "sites": [["Zn", "4a", 0, 0, 0], [{"Sn": 0.75, "Si": 0.25}, "4b", 0, 0, 0.5], ["As", "8d", 0.235, 0.25, 0.125]], "relaxed_in": "r²SCAN+rVV10", "starting_structure": "one between the relaxed ZnSnAs2 and ZnSiAs2, both begun in the structure of ZnSnAs2, which is a measured one from the Crystallography Open Database"}, "ground_state": {"method": "r²SCAN+rVV10", "program": "dft", "energy_above_hull_meV_per_atom": 9}, "notes_on_the_results": {"notes": ["The gap with spin–orbit coupling is HSE06's, less the 0.08 eV that the coupling takes from r²SCAN+rVV10's gap in this cell.", "Two conduction states at Γ cross in this series. One is zinc blende's s-like state, which is the lower of the two in ZnSnAs2. The cations' order folds the other to Γ from zinc blende's zone boundary, and it's the lower in ZnSiAs2, whose least gap needn't be at Γ. This cell's edge is the s-like one, by an unfolding of its semilocal levels onto zinc blende, with the shift that HSE06 gives them in the end members. The bowing is taken between the end members' HSE06 gaps to that same state, which are 0.76 eV in ZnSnAs2 and 2.16 in ZnSiAs2.", "The structure is the supercell's average, in ZnSnAs2's symmetry, and the atoms lie up to 0.23 Å from its sites. A learned potential took the relaxation's first steps, and DFT finished it."]}, "run_times": {"this_property": ["r²SCAN+rVV10 single point, 6 runs (8 atoms): from 6 s (75 k-points) to 12 s (75 k-points, spin-polarised) on 4 vCPUs (AMD EPYC), summing to 54 s.", "r²SCAN+rVV10 relaxation (8 atoms, 5×5×5 k-mesh, 5 steps): 11 s on 4 vCPUs (AMD EPYC).", "r²SCAN+rVV10 single point with band energies, 2 runs (8 atoms, 147 k-points): 7 s (bands at 3 k-points) and 15 s (bands at 70 k-points) on 4 vCPUs (AMD EPYC).", "r²SCAN+rVV10+SOC single point with band energies, 2 runs (8 atoms, 75 k-points): 11 s (bands at 8 k-points) and 13 s (with a search for the band edges over many further k-points) on 16 vCPUs (AMD EPYC).", "The learned potential PET-MAD, first guess at the structure, which DFT may not use (8 atoms): 14 s on 4 vCPUs (AMD EPYC).", "r²SCAN+rVV10 single point, 5 runs (8 atoms): from 11 s (96 k-points) to 27 s (75 k-points, spin-polarised) on 4 vCPUs, summing to 1.7 min.", "r²SCAN+rVV10 relaxation, 2 runs (8 atoms, 5 steps): 14 s (32 k-points) and 16 s (75 k-points) on 4 vCPUs (Intel Xeon).", "r²SCAN+rVV10 relaxation (96 atoms, 2×2×2 k-mesh, 5 steps): 3.7 min on 16 vCPUs (Intel Xeon).", "r²SCAN+rVV10 single point with band energies, 4 runs (8 atoms): from 8 s (75 k-points, bands at 11 k-points) to 30 s (75 k-points, bands at 61 k-points) on 4 vCPUs (Intel Xeon), summing to 62 s.", "r²SCAN+rVV10 single point with band energies (96 atoms, 1 k-point, bands at 1 k-point): 42 s on 16 vCPUs (Intel Xeon).", "The learned potential PET-MAD, relaxations of the shaken end members, with the choice of their supercell (96 atoms): 29 s on 4 vCPUs (Intel Xeon).", "HSE06 single point with band energies, 4 runs (8 atoms, bands at 4 k-points): from 15 s (12 k-points) to 62 s (5×5×5 k-mesh) on 16 vCPUs (Intel Xeon), summing to 2.5 min.", "icet and the learned potential PET-MAD, search for a special quasirandom structure, and its relaxation to start DFT from (96 atoms): 56 s on 4 vCPUs (AMD EPYC).", "r²SCAN+rVV10+SOC single point with band energies, 2 runs (8 atoms, 12 k-points, bands at 4 k-points): 37 to 44 s each on 4 vCPUs (Intel Xeon).", "r²SCAN+rVV10+SOC single point with band energies (96 atoms, 1 k-point, bands at 1 k-point): 69 s on 16 vCPUs (AMD EPYC).", "HSE06 single point with unfolded bands (96 atoms, 1 k-point, bands at 1 k-point): 25 min on 32 vCPUs (Intel Xeon).", "HSE06 single point with unfolded bands, 2 runs (8 atoms, 12 k-points, bands at 2 k-points): 2.1 to 2.8 min each on 16 vCPUs (Intel Xeon).", "r²SCAN+rVV10 single point with unfolded bands, 3 runs (bands at 2 k-points): from 13 s (8 atoms, 12 k-points) to 9.6 min (96 atoms, 1 k-point) on 16 vCPUs (Intel Xeon), summing to 10 min.", "Together these used 20 vCPU-hours.", "Of these, the runs added for a random alloy's supercell (methods run: r²SCAN+rVV10, a learned potential, HSE06, r²SCAN+rVV10+SOC) used 20 vCPU-hours.", "A calculation may also rest on runs that weren't added for it.", "Its runs, timed or not, include those on its pure end members."]}}